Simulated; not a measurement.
{"formula": "Li3CdGa", "space_group": "P2_1/m", "property": "plasma frequency and Fermi velocity", "method": {"name": "r²SCAN", "program": "The DFT code and BoltzTraP2 26.3.1", "known_error": "In our tests on 28 metals, its plasma frequencies missed the measured ones by 13% in the median and were mostly too high, most of all in the magnets Fe and FeSn, at 1.7 and 2.6 times the measured."}, "notes": ["BoltzTraP2 interpolated the bands from 900 irreducible k-points. The sums over the Fermi surface are at 300 K, without spin–orbit coupling. The plasma frequency is Drude's, unscreened. All electrons are taken to have one mean free path λ, which isn't calculated. Correlations that make electrons heavier are left out."], "values": {"plasma_frequency_eV": 5.19, "rms_fermi_velocity_1e5_m_per_s": 8.4, "resistivity_times_mean_free_path_1e-16_ohm_m2": 16.4, "lowest_plasma_frequency_eV": 4.02, "highest_plasma_frequency_eV": 6.31, "resistivity_times_mean_free_path_along_best_axis_1e-16_ohm_m2": 11.5, "resistivity_times_mean_free_path_along_worst_axis_1e-16_ohm_m2": 25.1}, "structure": {"cell": {"a": 5.449, "b": 4.436, "c": 7.015, "beta": 100.99}, "sites": [["Li", "2e", 0.0455, 0.25, 0.3325], ["Li", "2e", 0.2425, 0.25, 0.7485], ["Li", "2e", 0.4358, 0.25, 0.1424], ["Cd", "2e", 0.6593, 0.25, 0.5591], ["Ga", "2e", 0.864, 0.25, 0.9535]], "relaxed_in": "r²SCAN", "starting_structure": "a calculated one from the Alexandria database"}, "ground_state": {"method": "r²SCAN", "program": "dft", "energy_above_hull_meV_per_atom": 12, "magnetic_order": "none"}, "notes_on_the_results": {"notes": ["The plasma frequency is 6.31 eV along b, 4.98 at 8° from [101] and 4.02 at 22° from a, with a root mean square of 5.19. On their own k-mesh, these sums have 0.24 states per eV and atom at the Fermi level.", "The resistivity times λ is 11.5 × 10⁻¹⁶ Ω m² along b, 17.9 at 4° from [101] and 25.1 at 19° from [10−1], with a harmonic mean of 16.4."]}, "run_times": {"this_property": ["r²SCAN single point with band energies, 5 runs (10 atoms, 240 k-points): from 10 s (bands at 124 k-points) to 24 s (bands at 320 k-points) on 16 vCPUs (Intel Xeon), summing to 77 s.", "BoltzTraP2, band interpolation and Boltzmann transport, 3 runs (10 atoms, 4 bands): from 7 s (341 irreducible k-points) to 10 s (900 irreducible k-points) on 4 vCPUs (Intel Xeon), summing to 25 s.", "Together these used 22 vCPU-minutes."]}}